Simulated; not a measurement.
{"material": "amorphous Ti₀.₉P₀.₁O₂.₀₅ on InP", "family": "amorphous insulators on silicon, germanium and other cubic channels", "design": {"channel": "InP", "host": "Ti", "guest": "P", "share": 0.1, "nitrogen": 0}, "what": "one periodic stack of amorphous Ti₀.₉P₀.₁O₂.₀₅ and InP(001), with two interfaces", "formula": "In48Ti40O102P44", "method": "A stack is periodic, with two abrupt interfaces on InP(001), and has no native oxide, interlayer, hydrogen or fixed charge. Both of the channel's faces end in In. The insulator has just enough extra anions to take the electrons of the faces' cut bonds. The insulator was melted and quenched between the faces by the learned potential PET-MAD, with every mass set to 25 u, under restraints that keep the channel whole, its back bonds free of anions, the anions apart and the film unpolarised. Then r²SCAN relaxed it for up to about eight steps at one k-point, with the channel's inner planes held, and lined up the two sides by the potentials at their atoms. The insulator's edges are medians over 6 cells of the glass alone, which PET-MAD quenched and r²SCAN relaxed. They are from PBE0 with 1/ε∞ of exact exchange, in one snapshot of PET-MAD's zero-point and 300 K vibrations. The channel's edges are HSE06's at r²SCAN's lattice, with the valence edge raised as spin–orbit coupling raises r²SCAN's. The code is our DFT code, but for the channel's lattice and spin–orbit shift and the glass's ε∞, which are VASP's.", "check_against_measurements": {"summary": "This method failed its check, against internal photoemission from one group on 12 channels and photoemission from seven groups on silicon. Between channels, a change in the insulator's conduction edge over the channel's valence edge was 0.68 eV off (root mean square), where 0.5 was allowed and predicting no change gives 0.70. A change of insulator was 0.69 eV off for electrons, against 0.64, and 0.87 for holes, against 0.92. Without silica, both were about twice as far off as predicting no change. Against internal photoemission, the conduction edges of insulators other than silica lay 0.5 eV too low on silicon, on average, and 0.5 eV too high on germanium. Barriers for holes were 0.7 eV too high on average, and Al₂O₃'s and HfO₂'s on silicon 0.9 to 2.3 eV too high. Nine of the alloy channels weren't compared, SiGe among them. The channel's gap, which the barrier for electrons subtracts, is unchecked, as are the density, the permittivity and the bonds.", "properties": {}}, "caveats": ["The potential feels no long-range field, and it sets where the ions near the interface end up, and so the interface's dipole. Melting eight pairs again in r²SCAN moved their mean barriers by up to 0.7 eV, and the standard errors leave that out.", "A stack has a gap if r²SCAN gives it over 0.3 eV at its one k-point. The others are averaged in, and the mean is unsound if they are the majority.", "By our own rule, a cell is partly crystallised if its cations' strongest Bragg peak is over half a perfect crystal's. Glassy ones have 0.15 to 0.4 of it, and some lie between.", "The hybrid's gaps of these glasses can miss those of real films by about 2 eV either way. Silica's is 9.9 eV against a measured 8.9 (Afanas'ev and Stesmans, 2000)."], "this_stack": {"electron_barrier_ev": 1.447, "hole_barrier_ev": 2.335, "r2scan_gap_at_one_k_point_ev": 1.869}, "mean_of_all_stacks": {"electron_barrier_ev": 1.462, "hole_barrier_ev": 2.32, "percent_with_a_gap": 100.0}, "partly_crystallised": false, "strongest_bragg_peak_of_the_cations": 0.189, "mean_atom_of_the_channel_faces": {"bonds_to_insulator_anions": 2.562, "bonds_to_insulator_cations": 0.375, "bonds_along_the_face": 0.0, "share_with_under_four_bonds": 0.0}, "largest_force_left_ev_angstrom": 0.097, "quench_ps": 13.8, "structure_from_learned_potential": {"lattice_angstrom": [[11.81, 0.0, 0.0], [0.0, 11.81, 0.0], [0.0, 0.0, 31.12]], "sites_fractional": [["In", 0.0256, 0.016, 0.48], ["In", 0.2218, 0.2545, 0.4744], ["In", 0.008, 0.5198, 0.4787], ["In", 0.2494, 0.737, 0.4671], ["In", 0.4611, 0.9905, 0.4834], ["In", 0.7513, 0.2237, 0.475], ["In", 0.5069, 0.4585, 0.4834], ["In", 0.7207, 0.7459, 0.4672], ["P", 0.1217, 0.3898, 0.425], ["P", 0.3643, 0.1282, 0.4301], ["P", 0.1197, 0.8746, 0.4277], ["P", 0.3899, 0.6131, 0.4282], ["P", 0.6321, 0.3627, 0.4288], ["P", 0.8852, 0.1155, 0.4277], ["P", 0.6084, 0.8871, 0.4262], ["P", 0.87, 0.6253, 0.429], ["In", 0.0013, 0.2525, 0.3802], ["In", 0.2477, 0.0, 0.3806], ["In", 0.9965, 0.7497, 0.3802], ["In", 0.2562, 0.5045, 0.3792], ["In", 0.4962, 0.2443, 0.3813], ["In", 0.7497, 0.9983, 0.38], ["In", 0.4972, 0.7479, 0.3793], ["In", 0.7481, 0.4976, 0.3805], ["P", 0.125, 0.125, 0.332], ["P", 0.375, 0.375, 0.332], ["P", 0.125, 0.625, 0.332], ["P", 0.375, 0.875, 0.332], ["P", 0.625, 0.125, 0.332], ["P", 0.875, 0.375, 0.332], ["P", 0.625, 0.625, 0.332], ["P", 0.875, 0.875, 0.332], ["In", 0.0, 0.0, 0.2846], ["In", 0.25, 0.25, 0.2846], ["In", 0.0, 0.5, 0.2846], ["In", 0.25, 0.75, 0.2846], ["In", 0.5, 0.0, 0.2846], ["In", 0.75, 0.25, 0.2846], ["In", 0.5, 0.5, 0.2846], ["In", 0.75, 0.75, 0.2846], ["P", 0.125, 0.375, 0.2372], ["P", 0.375, 0.125, 0.2372], ["P", 0.125, 0.875, 0.2372], ["P", 0.375, 0.625, 0.2372], ["P", 0.625, 0.375, 0.2372], ["P", 0.875, 0.125, 0.2372], ["P", 0.625, 0.875, 0.2372], ["P", 0.875, 0.625, 0.2372], ["In", 0.0, 0.25, 0.1897], ["In", 0.25, 0.0, 0.1897], ["In", 0.0, 0.75, 0.1897], ["In", 0.25, 0.5, 0.1897], ["In", 0.5, 0.25, 0.1897], ["In", 0.75, 0.0, 0.1897], ["In", 0.5, 0.75, 0.1897], ["In", 0.75, 0.5, 0.1897], ["P", 0.125, 0.125, 0.1423], ["P", 0.375, 0.375, 0.1423], ["P", 0.125, 0.625, 0.1423], ["P", 0.375, 0.875, 0.1423], ["P", 0.625, 0.125, 0.1423], ["P", 0.875, 0.375, 0.1423], ["P", 0.625, 0.625, 0.1423], ["P", 0.875, 0.875, 0.1423], ["In", 0.9977, 1.0, 0.0953], ["In", 0.2528, 0.2489, 0.094], ["In", 0.9999, 0.5012, 0.0941], ["In", 0.2422, 0.7573, 0.0933], ["In", 0.4936, 0.004, 0.0936], ["In", 0.742, 0.2584, 0.0951], ["In", 0.5015, 0.4976, 0.0942], ["In", 0.7567, 0.7463, 0.0941], ["P", 0.131, 0.3784, 0.0468], ["P", 0.3697, 0.126, 0.042], ["P", 0.1155, 0.8811, 0.0442], ["P", 0.3726, 0.6275, 0.0496], ["P", 0.6261, 0.3805, 0.0438], ["P", 0.8714, 0.1312, 0.0527], ["P", 0.63, 0.8809, 0.0479], ["P", 0.8777, 0.6208, 0.0444], ["In", 0.9933, 0.258, 0.0052], ["In", 0.2164, 0.0271, 0.9934], ["In", 0.9927, 0.756, 0.9945], ["In", 0.2627, 0.4974, 0.9993], ["In", 0.5034, 0.2514, 0.9963], ["In", 0.7395, 0.0242, 0.0039], ["In", 0.5251, 0.7296, 0.009], ["In", 0.7546, 0.5028, 0.9912], ["O", 0.3828, 0.3308, 0.772], ["Ti", 0.0984, 0.6336, 0.5613], ["Ti", 0.6365, 0.4004, 0.8599], ["Ti", 0.4409, 0.4313, 0.668], ["O", 0.3916, 0.3981, 0.9709], ["O", 0.0498, 0.5607, 0.791], ["O", 0.7433, 0.3097, 0.8935], ["Ti", 0.8587, 0.9683, 0.67], ["Ti", 0.6831, 0.5655, 0.6842], ["O", 0.0542, 0.0979, 0.7787], ["O", 0.595, 0.4478, 0.6678], ["O", 0.407, 0.5627, 0.7048], ["O", 0.6907, 0.025, 0.6832], ["O", 0.6154, 0.1649, 0.5767], ["Ti", 0.9841, 0.8583, 0.8704], ["Ti", 0.4707, 0.777, 0.8131], ["Ti", 0.8756, 0.5512, 0.5965], ["O", 0.8448, 0.739, 0.9563], ["O", 0.6539, 0.1642, 0.9711], ["P", 0.6691, 0.6314, 0.5451], ["O", 0.6068, 0.5418, 0.8296], ["O", 0.7341, 0.534, 0.5654], ["Ti", 0.1701, 0.1361, 0.8093], ["O", 0.0361, 0.184, 0.5829], ["O", 0.8779, 0.8155, 0.6805], ["O", 0.9843, 0.6635, 0.8878], ["O", 0.0192, 0.5952, 0.7029], ["O", 0.5607, 0.0949, 0.7937], ["Ti", 0.8115, 0.304, 0.7688], ["Ti", 0.7259, 0.5709, 0.7972], ["O", 0.8268, 0.5151, 0.9249], ["Ti", 0.5393, 0.8288, 0.5748], ["O", 0.2562, 0.2925, 0.5413], ["Ti", 0.0494, 0.4856, 0.7416], ["O", 0.8977, 0.1895, 0.9172], ["Ti", 0.9424, 0.0471, 0.587], ["Ti", 0.7337, 0.1352, 0.9196], ["O", 0.433, 0.1079, 0.5372], ["O", 0.2668, 0.7408, 0.8963], ["O", 0.1628, 0.5489, 0.8735], ["O", 0.2027, 0.8794, 0.7541], ["O", 0.8085, 0.0711, 0.6174], ["O", 0.8463, 0.5766, 0.8353], ["O", 0.6076, 0.1342, 0.4968], ["Ti", 0.5475, 0.6192, 0.9158], ["O", 0.9373, 0.3813, 0.7458], ["O", 0.2807, 0.1288, 0.7658], ["Ti", 0.5256, 0.0223, 0.8453], ["O", 0.8289, 0.245, 0.5334], ["O", 0.021, 0.3704, 0.5146], ["O", 0.6381, 0.0833, 0.8765], ["Ti", 0.8218, 0.6723, 0.9071], ["O", 0.2051, 0.0051, 0.836], ["O", 0.3933, 0.2945, 0.6812], ["Ti", 0.2284, 0.8668, 0.8105], ["O", 0.0696, 0.3174, 0.932], ["P", 0.5404, 0.1833, 0.5369], ["O", 0.0992, 0.8059, 0.8377], ["O", 0.2905, 0.3163, 0.8917], ["Ti", 0.7566, 0.8619, 0.8146], ["O", 0.5149, 0.309, 0.5294], ["O", 0.1936, 0.3196, 0.8116], ["P", 0.4607, 0.6802, 0.712], ["O", 0.9143, 0.927, 0.8137], ["O", 0.4545, 0.2169, 0.9309], ["O", 0.9166, 0.4091, 0.601], ["Ti", 0.9052, 0.0463, 0.7757], ["O", 0.146, 0.6094, 0.9677], ["O", 0.9382, 0.9809, 0.5358], ["O", 0.6114, 0.6058, 0.9741], ["O", 0.3076, 0.7204, 0.811], ["O", 0.7378, 0.3898, 0.8072], ["O", 0.5819, 0.4599, 0.9141], ["Ti", 0.372, 0.8469, 0.921], ["O", 0.7086, 0.2228, 0.735], ["O", 0.9988, 0.656, 0.6144], ["O", 0.6357, 0.9203, 0.6046], ["O", 0.5999, 0.8793, 0.8312], ["O", 0.8582, 0.1831, 0.7978], ["O", 0.4934, 0.09, 0.6393], ["Ti", 0.9499, 0.306, 0.5571], ["O", 0.7361, 0.7322, 0.7888], ["O", 0.4842, 0.123, 0.7236], ["O", 0.3872, 0.5354, 0.9004], ["O", 0.3945, 0.4465, 0.6136], ["Ti", 0.1368, 0.3427, 0.8812], ["O", 0.7277, 0.5366, 0.7381], ["O", 0.1334, 0.6351, 0.5004], ["O", 0.1307, 0.7989, 0.6732], ["Ti", 0.9987, 0.7214, 0.6687], ["O", 0.6694, 0.6778, 0.8938], ["O", 0.5453, 0.8736, 0.522], ["O", 0.275, 0.1833, 0.6203], ["O", 0.1041, 0.1969, 0.8644], ["Ti", 0.3528, 0.141, 0.8987], ["O", 0.9818, 0.406, 0.8659], ["Ti", 0.0456, 0.1277, 0.9172], ["Ti", 0.642, 0.0598, 0.6239], ["Ti", 0.881, 0.3588, 0.9161], ["Ti", 0.1314, 0.6796, 0.9169], ["O", 0.4245, 0.9864, 0.8972], ["Ti", 0.9958, 0.5505, 0.8452], ["Ti", 0.419, 0.1736, 0.7765], ["O", 0.2051, 0.4319, 0.7446], ["O", 0.3968, 0.8504, 0.5938], ["Ti", 0.6418, 0.0875, 0.7376], ["O", 0.3139, 0.8754, 0.5046], ["O", 0.3964, 0.9097, 0.8134], ["O", 0.508, 0.3327, 0.8574], ["O", 0.7418, 0.9848, 0.7705], ["O", 0.9139, 0.036, 0.7157], ["O", 0.799, 0.59, 0.6478], ["O", 0.062, 0.812, 0.932], ["Ti", 0.3106, 0.6106, 0.855], ["O", 0.1417, 0.1262, 0.5056], ["O", 0.2274, 0.1016, 0.9279], ["Ti", 0.197, 0.1599, 0.5722], ["O", 0.9524, 0.584, 0.5427], ["O", 0.0076, 0.9988, 0.8915], ["O", 0.5739, 0.6701, 0.5755], ["O", 0.2892, 0.0072, 0.6808], ["O", 0.8676, 0.3566, 0.976], ["O", 0.7454, 0.7334, 0.534], ["O", 0.3136, 0.4964, 0.8116], ["O", 0.058, 0.1073, 0.9773], ["Ti", 0.2497, 0.8706, 0.6991], ["Ti", 0.3095, 0.4308, 0.5646], ["O", 0.9827, 0.9605, 0.6307], ["O", 0.4621, 0.7019, 0.8636], ["O", 0.6205, 0.5953, 0.5004], ["O", 0.306, 0.8909, 0.9669], ["O", 0.4934, 0.7017, 0.7593], ["O", 0.3961, 0.1395, 0.8397], ["O", 0.8306, 0.8104, 0.8683], ["O", 0.572, 0.6845, 0.6855], ["P", 0.2743, 0.3951, 0.7847], ["Ti", 0.374, 0.1387, 0.6667], ["O", 0.1973, 0.007, 0.5747], ["Ti", 0.2709, 0.8789, 0.5618], ["O", 0.7847, 0.0055, 0.9407], ["O", 0.4782, 0.7542, 0.9448], ["O", 0.1837, 0.515, 0.5771], ["Ti", 0.428, 0.384, 0.9114], ["O", 0.3787, 0.7734, 0.6972], ["O", 0.1712, 0.7679, 0.5686], ["O", 0.3728, 0.5003, 0.5209]]}, "structure_after_r2scan": {"lattice_angstrom": [[11.81, 0.0, 0.0], [0.0, 11.81, 0.0], [0.0, 0.0, 31.12]], "sites_fractional": [["In", 0.0293, 0.0135, 0.4808], ["In", 0.2263, 0.2525, 0.474], ["In", 0.0097, 0.5183, 0.4787], ["In", 0.252, 0.7348, 0.4671], ["In", 0.4647, 0.9877, 0.4836], ["In", 0.7527, 0.2223, 0.4755], ["In", 0.5095, 0.4588, 0.4836], ["In", 0.7248, 0.7469, 0.4676], ["P", 0.1235, 0.3888, 0.4254], ["P", 0.3675, 0.1267, 0.4304], ["P", 0.1222, 0.8728, 0.428], ["P", 0.3921, 0.6108, 0.4287], ["P", 0.6348, 0.3624, 0.4294], ["P", 0.8877, 0.1144, 0.4285], ["P", 0.6095, 0.8861, 0.4269], ["P", 0.8712, 0.6254, 0.4294], ["In", 0.0018, 0.2524, 0.3804], ["In", 0.2485, 0.0003, 0.3806], ["In", 0.9972, 0.7497, 0.38], ["In", 0.2568, 0.5048, 0.3792], ["In", 0.4977, 0.245, 0.3814], ["In", 0.7504, 0.9987, 0.3802], ["In", 0.4978, 0.7474, 0.3795], ["In", 0.7488, 0.4983, 0.3804], ["P", 0.125, 0.125, 0.332], ["P", 0.375, 0.375, 0.332], ["P", 0.125, 0.625, 0.332], ["P", 0.375, 0.875, 0.332], ["P", 0.625, 0.125, 0.332], ["P", 0.875, 0.375, 0.332], ["P", 0.625, 0.625, 0.332], ["P", 0.875, 0.875, 0.332], ["In", 0.0, 0.0, 0.2846], ["In", 0.25, 0.25, 0.2846], ["In", 0.0, 0.5, 0.2846], ["In", 0.25, 0.75, 0.2846], ["In", 0.5, 0.0, 0.2846], ["In", 0.75, 0.25, 0.2846], ["In", 0.5, 0.5, 0.2846], ["In", 0.75, 0.75, 0.2846], ["P", 0.125, 0.375, 0.2372], ["P", 0.375, 0.125, 0.2372], ["P", 0.125, 0.875, 0.2372], ["P", 0.375, 0.625, 0.2372], ["P", 0.625, 0.375, 0.2372], ["P", 0.875, 0.125, 0.2372], ["P", 0.625, 0.875, 0.2372], ["P", 0.875, 0.625, 0.2372], ["In", 0.0, 0.25, 0.1897], ["In", 0.25, 0.0, 0.1897], ["In", 0.0, 0.75, 0.1897], ["In", 0.25, 0.5, 0.1897], ["In", 0.5, 0.25, 0.1897], ["In", 0.75, 0.0, 0.1897], ["In", 0.5, 0.75, 0.1897], ["In", 0.75, 0.5, 0.1897], ["P", 0.125, 0.125, 0.1423], ["P", 0.375, 0.375, 0.1423], ["P", 0.125, 0.625, 0.1423], ["P", 0.375, 0.875, 0.1423], ["P", 0.625, 0.125, 0.1423], ["P", 0.875, 0.375, 0.1423], ["P", 0.625, 0.625, 0.1423], ["P", 0.875, 0.875, 0.1423], ["In", 0.9984, 0.9992, 0.0951], ["In", 0.2534, 0.2484, 0.094], ["In", 0.0003, 0.5004, 0.0941], ["In", 0.2421, 0.7577, 0.0935], ["In", 0.4942, 0.0036, 0.0937], ["In", 0.7428, 0.2574, 0.0948], ["In", 0.5016, 0.4975, 0.0939], ["In", 0.7569, 0.7461, 0.094], ["P", 0.1327, 0.379, 0.0464], ["P", 0.3708, 0.1258, 0.042], ["P", 0.1165, 0.8804, 0.0439], ["P", 0.373, 0.6289, 0.0493], ["P", 0.6275, 0.3809, 0.0435], ["P", 0.8735, 0.1316, 0.0521], ["P", 0.6315, 0.8817, 0.0476], ["P", 0.878, 0.6202, 0.0443], ["In", 0.9963, 0.2578, 0.0046], ["In", 0.2182, 0.0266, 0.9941], ["In", 0.9968, 0.7516, 0.9947], ["In", 0.2639, 0.499, 0.9993], ["In", 0.5048, 0.2516, 0.9967], ["In", 0.7425, 0.0239, 0.0036], ["In", 0.5247, 0.7318, 0.0088], ["In", 0.7553, 0.5025, 0.9911], ["O", 0.3866, 0.3312, 0.7727], ["Ti", 0.1006, 0.6325, 0.561], ["Ti", 0.6392, 0.3997, 0.8601], ["Ti", 0.4415, 0.4299, 0.6684], ["O", 0.3931, 0.3978, 0.9713], ["O", 0.0556, 0.5615, 0.792], ["O", 0.7456, 0.3105, 0.8941], ["Ti", 0.8635, 0.9665, 0.6698], ["Ti", 0.6852, 0.5601, 0.684], ["O", 0.0581, 0.0925, 0.7788], ["O", 0.5957, 0.4428, 0.6685], ["O", 0.4087, 0.5616, 0.7051], ["O", 0.6949, 0.0259, 0.6839], ["O", 0.6183, 0.158, 0.5764], ["Ti", 0.9848, 0.8581, 0.8693], ["Ti", 0.4745, 0.7745, 0.8135], ["Ti", 0.8784, 0.5488, 0.5962], ["O", 0.8473, 0.738, 0.9563], ["O", 0.6573, 0.1646, 0.9712], ["P", 0.6723, 0.6306, 0.5451], ["O", 0.6113, 0.5393, 0.829], ["O", 0.7375, 0.5321, 0.5645], ["Ti", 0.174, 0.1337, 0.8091], ["O", 0.0398, 0.1821, 0.5835], ["O", 0.8846, 0.8137, 0.6801], ["O", 0.9863, 0.6681, 0.8879], ["O", 0.0235, 0.5952, 0.7038], ["O", 0.5631, 0.0926, 0.794], ["Ti", 0.8175, 0.3025, 0.7696], ["Ti", 0.731, 0.5683, 0.7968], ["O", 0.8291, 0.5152, 0.9247], ["Ti", 0.5412, 0.8254, 0.5768], ["O", 0.2591, 0.2928, 0.5411], ["Ti", 0.0545, 0.4862, 0.7425], ["O", 0.899, 0.1894, 0.9179], ["Ti", 0.9464, 0.0461, 0.5875], ["Ti", 0.7352, 0.1344, 0.92], ["O", 0.4346, 0.1076, 0.5371], ["O", 0.2713, 0.7439, 0.8969], ["O", 0.1652, 0.5559, 0.874], ["O", 0.2094, 0.8796, 0.7542], ["O", 0.8111, 0.0655, 0.6174], ["O", 0.8505, 0.5761, 0.8357], ["O", 0.6101, 0.1301, 0.4968], ["Ti", 0.5491, 0.6191, 0.9167], ["O", 0.9439, 0.3806, 0.7473], ["O", 0.2856, 0.1275, 0.766], ["Ti", 0.5268, 0.0212, 0.8455], ["O", 0.8305, 0.2374, 0.5347], ["O", 0.0183, 0.369, 0.5152], ["O", 0.639, 0.0829, 0.8766], ["Ti", 0.8233, 0.6726, 0.9071], ["O", 0.2104, 0.0051, 0.8365], ["O", 0.3922, 0.2944, 0.6829], ["Ti", 0.2334, 0.8657, 0.8109], ["O", 0.0736, 0.3122, 0.9326], ["P", 0.5436, 0.1802, 0.5367], ["O", 0.1036, 0.8066, 0.8383], ["O", 0.2924, 0.3162, 0.8919], ["Ti", 0.7586, 0.8599, 0.8143], ["O", 0.5221, 0.3067, 0.53], ["O", 0.1967, 0.3176, 0.8117], ["P", 0.4645, 0.678, 0.7122], ["O", 0.9163, 0.9241, 0.8131], ["O", 0.4559, 0.2178, 0.9313], ["O", 0.9183, 0.4065, 0.601], ["Ti", 0.9077, 0.045, 0.7755], ["O", 0.1447, 0.6139, 0.9686], ["O", 0.9449, 0.9765, 0.5372], ["O", 0.6098, 0.6047, 0.9747], ["O", 0.3101, 0.7193, 0.8113], ["O", 0.745, 0.3883, 0.8083], ["O", 0.5831, 0.4592, 0.9144], ["Ti", 0.3741, 0.8502, 0.9221], ["O", 0.7136, 0.2234, 0.736], ["O", 0.002, 0.6519, 0.6152], ["O", 0.6357, 0.9144, 0.6088], ["O", 0.6024, 0.8768, 0.8311], ["O", 0.8643, 0.1822, 0.7989], ["O", 0.4969, 0.0919, 0.6402], ["Ti", 0.9506, 0.3022, 0.5575], ["O", 0.7402, 0.7296, 0.7885], ["O", 0.4894, 0.1237, 0.724], ["O", 0.3868, 0.5364, 0.9026], ["O", 0.3949, 0.4443, 0.6143], ["Ti", 0.1391, 0.3375, 0.8812], ["O", 0.7317, 0.532, 0.738], ["O", 0.1358, 0.6338, 0.5007], ["O", 0.137, 0.798, 0.673], ["Ti", 0.0056, 0.7199, 0.6687], ["O", 0.6712, 0.6764, 0.8943], ["O", 0.5485, 0.8758, 0.525], ["O", 0.2781, 0.183, 0.6197], ["O", 0.106, 0.1937, 0.8644], ["Ti", 0.3547, 0.1407, 0.899], ["O", 0.9878, 0.4078, 0.8674], ["Ti", 0.0467, 0.1252, 0.9177], ["Ti", 0.645, 0.057, 0.6246], ["Ti", 0.8835, 0.3589, 0.9163], ["Ti", 0.1343, 0.6847, 0.9174], ["O", 0.4276, 0.9888, 0.8984], ["Ti", 0.0002, 0.5529, 0.846], ["Ti", 0.424, 0.1736, 0.7763], ["O", 0.2096, 0.433, 0.7455], ["O", 0.3978, 0.8453, 0.5948], ["Ti", 0.6455, 0.0875, 0.7376], ["O", 0.3183, 0.8717, 0.5049], ["O", 0.3989, 0.9077, 0.8158], ["O", 0.5105, 0.3324, 0.8577], ["O", 0.7446, 0.9849, 0.7712], ["O", 0.9162, 0.0365, 0.7157], ["O", 0.7989, 0.586, 0.6474], ["O", 0.0652, 0.8148, 0.9332], ["Ti", 0.3126, 0.6109, 0.8556], ["O", 0.1451, 0.1256, 0.5064], ["O", 0.2293, 0.0995, 0.9284], ["Ti", 0.2004, 0.158, 0.571], ["O", 0.9546, 0.585, 0.5429], ["O", 0.0081, 0.9971, 0.8913], ["O", 0.5776, 0.667, 0.5762], ["O", 0.2939, 0.0071, 0.6813], ["O", 0.8703, 0.3576, 0.9758], ["O", 0.7484, 0.7331, 0.5348], ["O", 0.316, 0.4944, 0.8133], ["O", 0.0585, 0.1046, 0.9774], ["Ti", 0.2554, 0.87, 0.6991], ["Ti", 0.3108, 0.4304, 0.5648], ["O", 0.9895, 0.9631, 0.6322], ["O", 0.4654, 0.6966, 0.8631], ["O", 0.6229, 0.5962, 0.5004], ["O", 0.3116, 0.8904, 0.969], ["O", 0.4965, 0.6989, 0.7596], ["O", 0.4002, 0.1397, 0.8402], ["O", 0.8307, 0.8103, 0.8678], ["O", 0.5763, 0.681, 0.6863], ["P", 0.2779, 0.3943, 0.7855], ["Ti", 0.3745, 0.1403, 0.6658], ["O", 0.203, 0.0056, 0.5746], ["Ti", 0.2742, 0.876, 0.5616], ["O", 0.7864, 0.0041, 0.9399], ["O", 0.4817, 0.7564, 0.9441], ["O", 0.1844, 0.5128, 0.5775], ["Ti", 0.4301, 0.3851, 0.912], ["O", 0.3845, 0.773, 0.6977], ["O", 0.1715, 0.7682, 0.5689], ["O", 0.3769, 0.5006, 0.5222]]}, "definitions": "The barrier for holes is the channel's valence edge less the insulator's, and that for electrons is the insulator's conduction edge less the channel's. By our own rule, the glass's valence edge passes over one filled level for every 20 anions, which in oxides usually puts it 0.2 to 0.7 eV under the highest, and with nitrogen can put it further. Its conduction edge passes over up to as many empty levels that are spread over fewer than ten atoms.", "run_times": ["r²SCAN and HSE06 on the channel's crystal in our DFT code (8 atoms): 28 s on 16 vCPUs (AMD EPYC).", "melt, quench and vibrations of the glass with PET-MAD, 6 runs (107 atoms): 1,741 to 2,108 s each on 4 vCPUs (AMD EPYC).", "r²SCAN relaxation of the glass in our DFT code, 6 runs (107 atoms): 352 to 681 s each on 16 vCPUs (AMD EPYC, Intel Xeon).", "levels of the glass in our DFT code, once with HSE06 and twice with dielectric-dependent PBE0, 6 runs (107 atoms): 315 to 547 s each on 16 vCPUs (AMD EPYC, Intel Xeon).", "melt and quench of the insulator on the channel with PET-MAD, 10 runs (234 atoms): 534 to 1,505 s each on 16 vCPUs (AMD EPYC, Intel Xeon).", "r²SCAN relaxation of the stack in our DFT code, 10 runs (234 atoms): 220 to 837 s each on 16 vCPUs (AMD EPYC, Intel Xeon)."]}